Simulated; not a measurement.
{"formula": "C6H5ClN2O2", "space_group": "P-1", "property": "spin–orbit splittings at the band edges", "method": {"name": "r²SCAN with spin–orbit coupling", "program": "dft", "known_error": "In our tests on 11 semiconductors with no atom heavier than tellurium, r²SCAN's split-off energies were typically 5% under the measured ones (in Carrier and Wei, arXiv:cond-mat/0403409), while its gaps are usually too narrow, and its spin splittings have had only one test against measurement (Sakano et al., arXiv:1205.3005)."}, "notes": ["The bands, and so the gap, were made self-consistent with spin–orbit coupling, with no atom moved.", "The crystal has an inversion, which with time reversal keeps every level twofold, so no band's spins are split.", "Coordinates of k are in the reciprocal axes of the conventional cell.", "The remaining notes are on the crystal's structure and ground state.", "In a crystal of molecules, the gap in r²SCAN+rVV10 was typically 35 to 45% narrower than by G₀W₀ in our tests."], "structure": {"cell": {"a": 6.953, "b": 7.076, "c": 7.625, "alpha": 84.73, "beta": 82.07, "gamma": 62.03}, "sites": [["C", "2i", 0.073, 0.1831, 0.2081], ["C", "2i", 0.0908, 0.6995, 0.1298], ["C", "2i", 0.1239, 0.2643, 0.8948], ["C", "2i", 0.1385, 0.7808, 0.8158], ["C", "2i", 0.2008, 0.2057, 0.0624], ["C", "2i", 0.2188, 0.7252, 0.9773], ["H", "2i", 0.1331, 0.1376, 0.3368], ["H", "2i", 0.0959, 0.6137, 0.3923], ["H", "2i", 0.3257, 0.6359, 0.2904], ["H", "2i", 0.3648, 0.1784, 0.0748], ["H", "2i", 0.3816, 0.7004, 0.992], ["O", "2i", 0.2008, 0.3462, 0.6032], ["O", "2i", 0.4548, 0.2434, 0.778], ["N", "2i", 0.1776, 0.6446, 0.2835], ["N", "2i", 0.2661, 0.286, 0.7518], ["Cl", "2i", 0.3067, 0.8051, 0.6351]], "relaxed_in": "r²SCAN+rVV10", "starting_structure": "a measured one from the Crystallography Open Database"}, "values": {"r²SCAN_gap_without_the_coupling_eV": 2.06, "r²SCAN_gap_with_the_coupling_eV": 2.06, "valence_top_at": "near k = (0.17, 0.02, 0.12)", "conduction_bottom_at": "near k = (0.33, 0.25, 0.25)", "valence_spin_splitting_meV": 0, "valence_spin_splitting_coefficient_α_eV_Å": 0, "conduction_spin_splitting_meV": 0, "conduction_spin_splitting_coefficient_α_eV_Å": 0}, "ground_state": {"method": "r²SCAN+rVV10", "program": "dft", "energy_above_hull_meV_per_atom": 431, "magnetic_order": "none"}, "notes_on_the_results": {"notes": ["Without the coupling, neither edge is a threefold level that lies clear of the other bands, so no split-off energy is given.", "The remaining notes are on the crystal's structure and ground state.", "Its volume ends 7% smaller than in the measured structure from which it began. The calculation leaves out thermal and zero-point expansion."]}, "run_times": {"this_property": ["r²SCAN single point, 2 runs (32 atoms): 20 s (140 k-points) and 24 s (48 k-points) on 16 vCPUs.", "r²SCAN single point with band energies, 3 runs (32 atoms, 48 k-points): from 6 s (bands at 15 k-points) to 13 s (bands at 141 k-points) on 16 vCPUs (AMD EPYC), summing to 26 s.", "r²SCAN+SOC single point with band energies (32 atoms, 48 k-points, with a search for the band edges over many further k-points): 21 s on 16 vCPUs (AMD EPYC).", "Together these used 24 vCPU-minutes."]}}